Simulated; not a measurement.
{"formula": "TiPdSi", "space_group": "Pnma", "property": "Seebeck coefficient against doping and temperature", "of": {"carriers": "electrons"}, "method": {"name": "Boltzmann equation at a constant relaxation time, on HSE06's bands with spin–orbit coupling, as our own script fitted them to its levels and r²SCAN's", "program": "The DFT code and BoltzTraP2 26.3.1", "known_error": "In our tests on five undoped semimetals at 300 K, it had the wrong sign in two, and missed the measured coefficients by 8 to 79 μV/K, while it gave another, Fe₂VAl, a false gap of about 1 eV. In later tests with the DFT code on ScAs and WSi₂, whose bands overlap by over 1 eV, it had the right signs, and missed their small coefficients by up to 7 μV/K. Our only test on a doped crystal whose bands overlap by over 0.1 eV in r²SCAN was Cu₃SbSe₄, which is really a semiconductor, and there it missed measured coefficients by up to 370 μV/K."}, "notes": ["BoltzTraP2 interpolated the bands from 703 k-points that symmetry leaves distinct, and misses further points near the edges by about 5 meV.", "Each mass is that of one parabolic band with as many electrons and the same conductivity or Seebeck coefficient. Those are of the electrons alone, and count the undoped crystal's own among them.", "The values without an axis are for grains of all orientations side by side.", "While one sign of carrier conducts, the coefficient depends on how the relaxation time changes with energy, and not on its length. The second set of values has scattering in proportion to the density of states, which in doped crystals missed measurements by more, nearly always falling short, and sometimes had the wrong sign. Among undoped semimetals it had the measured sign in CoSi, NbP, NbAs, TaAs and ScAs, but on r²SCAN's bands not in Fe₂VAl.", "Doping only moves the Fermi level in the static crystal's bands, which is crude at 10²¹ per cm³. Phonon drag and polarons are left out, and whether the crystal can be so doped or so heated isn't calculated."], "caution": "Some of these results are doubtful; see the notes after them.", "values": {"net_doping_per_cm3": [1e+18, 1e+19, 1e+20, 1e+21], "seebeck_coefficient_microvolt_per_K": {"300 K": [30, 28, 14, -28], "600 K": [29, 28, 16, -46], "900 K": [21, 20, 12, -45]}, "seebeck_coefficient_with_scattering_by_density_of_states_microvolt_per_K": {"300 K": [-41, -41, -35, -2], "600 K": [-34, -34, -30, 3], "900 K": [-28, -28, -25, 0]}, "seebeck_coefficient_by_axis_microvolt_per_K": {"a": {"300 K": [50, 49, 31, -36], "600 K": [49, 48, 33, -58], "900 K": [33, 32, 23, -55]}, "b": {"300 K": [11, 10, 0, -27], "600 K": [9, 8, -3, -43], "900 K": [8, 8, 0, -42]}, "c": {"300 K": [36, 35, 20, -24], "600 K": [38, 37, 26, -40], "900 K": [26, 26, 19, -41]}}, "conductivity_over_relaxation_time_1e18_per_ohm_m_s": {"300 K": [25, 25, 24, 45], "600 K": [30, 30, 30, 43], "900 K": [37, 37, 37, 44]}, "conductivity_over_relaxation_time_by_axis_1e18_per_ohm_m_s": {"a": {"300 K": [19, 18, 17, 35], "600 K": [24, 24, 23, 34], "900 K": [30, 30, 30, 35]}, "b": {"300 K": [31, 31, 30, 60], "600 K": [37, 37, 37, 57], "900 K": [46, 46, 46, 56]}, "c": {"300 K": [25, 25, 23, 40], "600 K": [30, 30, 29, 39], "900 K": [36, 36, 36, 40]}}, "undoped_seebeck_coefficient_microvolt_per_K": {"300 K": 30, "600 K": 29, "900 K": 21}, "undoped_seebeck_coefficient_with_scattering_by_density_of_states_microvolt_per_K": {"300 K": -41, "600 K": -34, "900 K": -28}, "undoped_seebeck_coefficient_by_axis_microvolt_per_K": {"a": {"300 K": 51, "600 K": 50, "900 K": 33}, "b": {"300 K": 11, "600 K": 9, "900 K": 8}, "c": {"300 K": 37, "600 K": 38, "900 K": 26}}, "undoped_conductivity_over_relaxation_time_1e18_per_ohm_m_s": {"300 K": 25, "600 K": 30, "900 K": 37}, "undoped_conductivity_over_relaxation_time_by_axis_1e18_per_ohm_m_s": {"a": {"300 K": 19, "600 K": 24, "900 K": 30}, "b": {"300 K": 31, "600 K": 37, "900 K": 46}, "c": {"300 K": 25, "600 K": 30, "900 K": 36}}, "undoped_carriers_of_each_sign_per_cm3": {"300 K": 1.5e+20, "600 K": 2.5e+20, "900 K": 4.1e+20}, "fermi_level_above_the_conduction_band_bottom_eV": {"300 K": [0.13, 0.13, 0.15, 0.34], "600 K": [0.15, 0.15, 0.17, 0.33], "900 K": [0.17, 0.17, 0.18, 0.3]}, "conductivity_mass_in_electron_masses": {"300 K": [0.32, 0.32, 0.34, 0.63], "600 K": [0.42, 0.42, 0.43, 0.67], "900 K": [0.55, 0.56, 0.57, 0.77]}, "seebeck_mass_in_electron_masses": {"300 K": [0.67, 0.67, 0.66, 0.96], "600 K": [0.75, 0.76, 0.77, 0.93], "900 K": [0.87, 0.87, 0.88, 1.0]}, "highest_power_factor_over_relaxation_time_1e10_W_per_m_K2_s": {"300 K": 4.0, "600 K": 9.2, "900 K": 9.0}, "doping_at_that_power_factor_per_cm3": {"300 K": 8e+20, "600 K": 1e+21, "900 K": 1e+21}, "seebeck_coefficient_at_that_power_factor_microvolt_per_K": {"300 K": -32, "600 K": -46, "900 K": -45}, "overlap_of_these_bands_eV": 0.24}, "structure": {"cell": {"a": 6.335, "b": 3.767, "c": 7.388}, "sites": [["Ti", "4c", 0.0293, 0.25, 0.1763], ["Pd", "4c", 0.1453, 0.25, 0.5622], ["Si", "4c", 0.2549, 0.25, 0.8741]], "relaxed_in": "r²SCAN", "starting_structure": "a calculated one from the Materials Project"}, "ground_state": {"method": "r²SCAN", "program": "dft", "energy_above_hull_meV_per_atom": 0, "magnetic_order": "none"}, "notes_on_the_results": {"notes": ["The bands are r²SCAN's, corrected by a fit to HSE06's own levels at 66 k-points. Near the edges the fit misses a point that is left out of it by about 25 meV, on average.", "The bands have an overlap of 0.24 eV, against an overlap of 0.21 eV in r²SCAN with spin–orbit coupling. A narrow gap or an overlap can change much with the method, and these results with it.", "Within 0.3 eV of their bottom, the conduction bands have minima at a point near k = (0.38, 0, 0.38) (4 valleys). Here k is in the reciprocal axes of the conventional cell. Near the valence band's top the fit misses one of HSE06's own levels by 30 meV. Valleys with a barrier of under 15 meV between them count as one.", "If the real crystal has a gap, even HSE06 may leave it too narrow or closed, since the structure was relaxed without one, which can move the bonds that set it.", "The undoped crystal's own electrons and holes change the coefficient by 10 μV/K or more up to 10²⁰ per cm³ at 300 K, up to 10²⁰ at 600 K and up to 10²¹ at 900 K, and the second set's often at heavier doping and lower temperature too. Those values, of which some even have their sign reversed, hang on the overlap, and on giving electrons and holes the same relaxation time.", "The undoped values hang on the overlap, and the coefficient above all on the assumption that electrons and holes have the same relaxation time. At 300, 600 and 900 K the two sets disagree even in its sign, so the bands alone don't settle it.", "The highest power factor is sought among the dopings of 10¹⁷ to 10²¹ per cm³ that give the coefficient the carriers' own sign, and leave the Fermi level within 0.5 eV of the overlap. At 600 and 900 K it is still rising at one of those limits. At 300, 600 and 900 K its coefficient is under 100 μV/K in size, so the carriers' own conduction of heat would leave a poor thermoelectric."]}, "run_times": {"this_property": ["r²SCAN+SOC single point with band energies, 14 runs (12 atoms, 320 k-points): from 23 s (bands at 8 k-points) to 49 s (bands at 99 k-points) on 16 vCPUs (AMD EPYC), summing to 8.5 min.", "Gaussian-process model of a hybrid's correction to the bands, 5 runs: 4 to 5 s each on 4 vCPUs (Intel Xeon), summing to 22 s.", "HSE06+SOC single point with band energies, 5 runs (12 atoms, 45 k-points, light settings): from 8.0 min (bands at 9 k-points) to 11 min (bands at 12 k-points) on 16 vCPUs (AMD EPYC), summing to 49 min.", "BoltzTraP2, band interpolation and Boltzmann transport (12 atoms, 12 bands, 703 irreducible k-points): 26 s on 4 vCPUs (AMD EPYC).", "BoltzTraP2, band interpolation and search for valleys (12 atoms, 12 bands, 703 irreducible k-points): 15 s on 4 vCPUs (Intel Xeon).", "Together these used 15 vCPU-hours."]}}